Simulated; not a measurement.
{"material": "amorphous Hf₀.₆Al₀.₄O₁.₈ on GaN", "family": "amorphous insulators on GaN and silicon carbide", "design": {"channel": "GaN", "host": "Hf", "guest": "Al", "share": 0.4, "nitrogen": 0}, "what": "one cell of amorphous Hf₀.₆Al₀.₄O₁.₈", "formula": "Al16Hf24O72", "method": "Quenched from the melt with the learned potential PET-MAD, which also gave the vibrations, and relaxed with its cell in r²SCAN (our DFT code). The gap with vibrations is from one snapshot, so its difference from the gap at rest is noisy. A gap is at Γ. It passes over one filled level for every 20 anions, and up to as many empty ones that are spread over fewer than ten atoms. The optical permittivity is from r²SCAN in VASP.", "check_against_measurements": {"summary": "Barriers for holes were compared with 18 photoemission values from three groups, mostly of simple oxides on GaN. A change of insulator within one group's values was 0.63 eV off, against 1.03 eV for predicting no change, but among the metal oxides alone it was hardly better than predicting no change. Barriers for electrons failed the same check (1.6 eV off, no better than no change), and oxynitrides, the interface's own dipole and the other properties are unchecked.", "properties": {"barrier for holes": {"bar": "missed, with an error in a change of 0.63 eV, where 0.5 was allowed and predicting no change gives 1.03", "least_change_taken_as_resolved": "0.65 eV"}}, "failed": {"barrier for electrons": "an error in a change of 1.63 eV, against a bar of 0.50 and 1.60 for predicting no change"}}, "known_limit": "Against 12 measured cases on GaN and SiC, ten of this method's conduction edges were within about 0.8 eV, as often high as low. MgO's was about 3 eV too low, and that of an oxide of Al and Ti 1.5 eV too high. So a change in the barrier for electrons between insulators was no better than predicting none.", "caveats": ["By our own rule, a cell is partly crystallised if its cations' strongest Bragg peak is over half a perfect crystal's. Glassy ones have 0.15 to 0.4 of it, and some lie between.", "The hybrid's gaps of these glasses can miss those of real films by about 2 eV either way. Silica's is 9.9 eV against a measured 8.9 (Afanas'ev and Stesmans, 2000), and MgO's barriers on GaN are 2.3 eV for holes and 0.1 for electrons, against a measured 1.2 and 2.8 (Supardan and colleagues, 2019)."], "quench_ps": 14.1, "partly_crystallised": false, "density_g_cm3": 6.97, "optical_permittivity_zz": 3.605, "gap_ev": {"r2scan": 4.773, "hse06": 5.857, "dielectric_dependent_pbe0": 6.876, "dielectric_dependent_pbe0_with_vibrations": 6.692}, "cations": {"Al": {"anions_around": 4.562, "median_bond_angstrom": 1.815}, "Hf": {"anions_around": 6.417, "median_bond_angstrom": 2.117}}, "largest_force_left_ev_angstrom": 0.037, "structure_from_learned_potential": {"lattice_angstrom": [[11.218, 0.0, 0.0], [0.0, 11.218, 0.0], [0.0, 0.0, 11.218]], "sites_fractional": [["O", 0.656, 0.8506, 0.1542], ["Al", 0.067, 0.8012, 0.8631], ["Al", 0.7346, 0.1323, 0.0358], ["Al", 0.0672, 0.7168, 0.0972], ["Hf", 0.3331, 0.5955, 0.0071], ["O", 0.6465, 0.2787, 0.0581], ["O", 0.9982, 0.1859, 0.2129], ["O", 0.6865, 0.1102, 0.1898], ["Hf", 0.7829, 0.5877, 0.1682], ["O", 0.0949, 0.1349, 0.9082], ["O", 0.6288, 0.5271, 0.2131], ["Hf", 0.6408, 0.2016, 0.7802], ["Al", 0.504, 0.8559, 0.1273], ["O", 0.4845, 0.0907, 0.7547], ["O", 0.2999, 0.9647, 0.8871], ["O", 0.3227, 0.4377, 0.6391], ["O", 0.6591, 0.5374, 0.51], ["O", 0.0941, 0.9105, 0.7454], ["O", 0.0143, 0.7877, 0.4761], ["Al", 0.8927, 0.2927, 0.6586], ["Hf", 0.3123, 0.7465, 0.3415], ["Hf", 0.0097, 0.5903, 0.4502], ["Al", 0.1736, 0.5087, 0.26], ["Al", 0.4691, 0.8296, 0.5956], ["O", 0.4691, 0.2134, 0.5175], ["O", 0.4668, 0.2971, 0.8929], ["Hf", 0.3782, 0.2837, 0.3878], ["O", 0.3146, 0.6146, 0.1882], ["O", 0.7637, 0.3214, 0.3103], ["Al", 0.9973, 0.4676, 0.039], ["O", 0.1706, 0.6262, 0.3728], ["Hf", 0.9435, 0.8205, 0.6537], ["O", 0.8273, 0.9848, 0.0597], ["O", 0.5029, 0.2983, 0.2369], ["O", 0.0366, 0.4443, 0.3358], ["O", 0.0484, 0.6902, 0.7447], ["Hf", 0.493, 0.9621, 0.8783], ["O", 0.6838, 0.1262, 0.6319], ["Hf", 0.7268, 0.9856, 0.5321], ["O", 0.7074, 0.6569, 0.001], ["Hf", 0.7426, 0.6971, 0.4837], ["O", 0.8911, 0.645, 0.5843], ["Hf", 0.4588, 0.501, 0.2485], ["Hf", 0.4317, 0.434, 0.7818], ["O", 0.4578, 0.4412, 0.4219], ["O", 0.0997, 0.5572, 0.1234], ["O", 0.4442, 0.9991, 0.0677], ["O", 0.742, 0.5983, 0.7635], ["Hf", 0.2599, 0.8808, 0.0508], ["Hf", 0.1736, 0.3359, 0.6292], ["O", 0.7324, 0.8522, 0.3874], ["O", 0.086, 0.0559, 0.4235], ["O", 0.9094, 0.7223, 0.1057], ["O", 0.0678, 0.337, 0.9909], ["O", 0.1512, 0.7957, 0.2065], ["Hf", 0.2338, 0.2862, 0.9424], ["O", 0.4676, 0.6565, 0.3457], ["O", 0.6397, 0.0842, 0.919], ["O", 0.8239, 0.4264, 0.6437], ["O", 0.3567, 0.736, 0.5287], ["O", 0.9067, 0.9929, 0.5951], ["O", 0.4804, 0.8246, 0.7534], ["O", 0.3764, 0.8583, 0.2165], ["O", 0.3445, 0.2233, 0.0719], ["O", 0.8841, 0.1838, 0.005], ["O", 0.2441, 0.9069, 0.4013], ["O", 0.4707, 0.577, 0.8957], ["Al", 0.4572, 0.0876, 0.5998], ["Hf", 0.006, 0.0622, 0.083], ["Hf", 0.9302, 0.2973, 0.3263], ["O", 0.2824, 0.4008, 0.2765], ["O", 0.9346, 0.2487, 0.5103], ["O", 0.8318, 0.2242, 0.7872], ["O", 0.9008, 0.8213, 0.8464], ["O", 0.3016, 0.04, 0.5992], ["O", 0.2574, 0.2427, 0.7721], ["Al", 0.4876, 0.3084, 0.0513], ["Hf", 0.773, 0.9639, 0.2513], ["Hf", 0.4742, 0.5873, 0.5209], ["Hf", 0.7959, 0.8179, 0.9904], ["O", 0.8781, 0.4482, 0.1357], ["O", 0.428, 0.4535, 0.0764], ["O", 0.5258, 0.5702, 0.6938], ["O", 0.1985, 0.0342, 0.1258], ["O", 0.5992, 0.3662, 0.721], ["O", 0.2244, 0.2443, 0.4836], ["O", 0.0684, 0.8872, 0.0047], ["O", 0.5312, 0.9636, 0.5405], ["O", 0.421, 0.7743, 0.0112], ["O", 0.6412, 0.8521, 0.9006], ["Al", 0.6805, 0.4895, 0.6599], ["Al", 0.994, 0.1047, 0.5371], ["Al", 0.3409, 0.0938, 0.162], ["Hf", 0.196, 0.055, 0.7573], ["O", 0.5783, 0.7365, 0.5393], ["O", 0.0663, 0.4835, 0.5858], ["O", 0.9549, 0.9509, 0.2321], ["O", 0.9527, 0.5397, 0.9116], ["O", 0.0149, 0.3479, 0.7556], ["O", 0.767, 0.8271, 0.6198], ["Al", 0.9687, 0.2446, 0.885], ["Al", 0.6558, 0.2647, 0.2192], ["O", 0.0838, 0.1532, 0.6548], ["O", 0.7982, 0.0702, 0.3948], ["Al", 0.245, 0.0659, 0.4466], ["Hf", 0.6031, 0.6826, 0.839], ["Hf", 0.9436, 0.539, 0.7393], ["Hf", 0.074, 0.8904, 0.3478], ["O", 0.2713, 0.4569, 0.8985], ["O", 0.1828, 0.7167, 0.97], ["O", 0.8534, 0.6238, 0.3449], ["O", 0.3354, 0.1159, 0.3177]]}, "structure_after_r2scan": {"lattice_angstrom": [[10.758, 0.065, 0.238], [0.065, 11.753, -0.22], [0.238, -0.22, 11.066]], "sites_fractional": [["O", 0.6646, 0.8518, 0.1687], ["Al", 0.0717, 0.8099, 0.8617], ["Al", 0.7443, 0.12, 0.0198], ["Al", 0.0678, 0.693, 0.1023], ["Hf", 0.3275, 0.5847, 0.0064], ["O", 0.6592, 0.2705, 0.037], ["O", 0.0097, 0.1888, 0.2084], ["O", 0.6902, 0.1189, 0.1789], ["Hf", 0.7748, 0.5877, 0.1624], ["O", 0.1447, 0.1393, 0.925], ["O", 0.6207, 0.5058, 0.1831], ["Hf", 0.6375, 0.2225, 0.7956], ["Al", 0.5198, 0.8375, 0.1034], ["O", 0.4196, 0.0815, 0.7714], ["O", 0.2963, 0.9367, 0.8932], ["O", 0.3384, 0.4721, 0.6299], ["O", 0.6599, 0.5505, 0.5105], ["O", 0.1026, 0.9133, 0.7439], ["O", 0.0103, 0.7914, 0.4697], ["Al", 0.8909, 0.3154, 0.6574], ["Hf", 0.3119, 0.7346, 0.3388], ["Hf", 0.0011, 0.5918, 0.4483], ["Al", 0.1691, 0.4984, 0.2587], ["Al", 0.4576, 0.8281, 0.597], ["O", 0.4527, 0.2127, 0.5262], ["O", 0.4738, 0.3004, 0.8868], ["Hf", 0.3732, 0.2821, 0.3944], ["O", 0.3139, 0.6002, 0.1882], ["O", 0.7794, 0.3179, 0.3016], ["Al", 0.002, 0.463, 0.0195], ["O", 0.1661, 0.6178, 0.3675], ["Hf", 0.9427, 0.8301, 0.6547], ["O", 0.8296, 0.9856, 0.0588], ["O", 0.5086, 0.2983, 0.2256], ["O", 0.0259, 0.4422, 0.3372], ["O", 0.0517, 0.7046, 0.7401], ["Hf", 0.488, 0.9627, 0.8767], ["O", 0.6312, 0.1194, 0.6533], ["Hf", 0.7165, 0.9888, 0.5422], ["O", 0.7003, 0.6663, 0.0105], ["Hf", 0.7399, 0.7134, 0.4831], ["O", 0.886, 0.6602, 0.587], ["Hf", 0.4507, 0.4839, 0.2456], ["Hf", 0.4389, 0.441, 0.7775], ["O", 0.4618, 0.4329, 0.4197], ["O", 0.1051, 0.5428, 0.1175], ["O", 0.4437, 0.9768, 0.0687], ["O", 0.7451, 0.6024, 0.7734], ["Hf", 0.2603, 0.8661, 0.058], ["Hf", 0.1852, 0.3751, 0.638], ["O", 0.7426, 0.8659, 0.3965], ["O", 0.0933, 0.0554, 0.4406], ["O", 0.9093, 0.7214, 0.1086], ["O", 0.0727, 0.335, 0.9709], ["O", 0.1418, 0.7855, 0.2093], ["Hf", 0.2563, 0.2944, 0.9416], ["O", 0.4635, 0.6344, 0.3467], ["O", 0.6373, 0.0821, 0.9047], ["O", 0.8354, 0.4458, 0.6267], ["O", 0.3432, 0.7353, 0.5307], ["O", 0.9016, 0.9963, 0.5961], ["O", 0.4905, 0.8251, 0.7546], ["O", 0.3899, 0.8261, 0.2074], ["O", 0.3611, 0.1983, 0.061], ["O", 0.9039, 0.1594, 0.9726], ["O", 0.2482, 0.8985, 0.3903], ["O", 0.4908, 0.5523, 0.9148], ["Al", 0.4589, 0.0937, 0.6123], ["Hf", 0.0184, 0.0608, 0.0779], ["Hf", 0.945, 0.2869, 0.3405], ["O", 0.2763, 0.3925, 0.2812], ["O", 0.9367, 0.2371, 0.5231], ["O", 0.8222, 0.2431, 0.7781], ["O", 0.8957, 0.828, 0.8491], ["O", 0.2912, 0.0488, 0.5916], ["O", 0.2682, 0.2756, 0.7625], ["Al", 0.4909, 0.2983, 0.0528], ["Hf", 0.7637, 0.9782, 0.257], ["Hf", 0.468, 0.5828, 0.5225], ["Hf", 0.7992, 0.8201, 0.0051], ["O", 0.8696, 0.4576, 0.1107], ["O", 0.3882, 0.422, 0.0701], ["O", 0.5254, 0.5832, 0.7026], ["O", 0.202, 0.0167, 0.1445], ["O", 0.6099, 0.377, 0.7117], ["O", 0.2073, 0.2829, 0.4913], ["O", 0.0727, 0.899, 0.9994], ["O", 0.5165, 0.9599, 0.5472], ["O", 0.4229, 0.7479, 0.9981], ["O", 0.6233, 0.851, 0.939], ["Al", 0.6851, 0.5044, 0.6578], ["Al", 0.0039, 0.1069, 0.5692], ["Al", 0.346, 0.0848, 0.1581], ["Hf", 0.2147, 0.0478, 0.7694], ["O", 0.5665, 0.7382, 0.5268], ["O", 0.0726, 0.5096, 0.5889], ["O", 0.9515, 0.9672, 0.2384], ["O", 0.9759, 0.5563, 0.9088], ["O", 0.0178, 0.3591, 0.7463], ["O", 0.7573, 0.836, 0.6277], ["Al", 0.9967, 0.2285, 0.8562], ["Al", 0.6709, 0.2689, 0.204], ["O", 0.0587, 0.1428, 0.7137], ["O", 0.7588, 0.082, 0.4043], ["Al", 0.2594, 0.0421, 0.4379], ["Hf", 0.5912, 0.6847, 0.8555], ["Hf", 0.9443, 0.5607, 0.7389], ["Hf", 0.0676, 0.8971, 0.348], ["O", 0.269, 0.4676, 0.8821], ["O", 0.1773, 0.7135, 0.9749], ["O", 0.845, 0.6275, 0.3395], ["O", 0.3423, 0.1148, 0.3181]]}, "run_times": ["r²SCAN and HSE06 on the channel's crystal in our DFT code (4 atoms): 11 s on 16 vCPUs (Intel Xeon).", "melt, quench and vibrations of the glass with PET-MAD, 6 runs (112 atoms): 1,629 to 2,533 s each on 4 vCPUs (AMD EPYC).", "r²SCAN relaxation of the glass in our DFT code, 6 runs (112 atoms): 223 to 724 s each on 16 vCPUs (AMD EPYC, Intel Xeon).", "levels of the glass in our DFT code, once with HSE06 and twice with dielectric-dependent PBE0, 6 runs (112 atoms): 414 to 774 s each on 16 vCPUs (AMD EPYC, Intel Xeon).", "melt and quench of the insulator on the channel with PET-MAD, 10 runs (289 atoms): 720 to 1,611 s each on 16 vCPUs (AMD EPYC, Intel Xeon).", "r²SCAN relaxation of the stack in our DFT code, 10 runs (379 atoms): 372 to 652 s each on 16 vCPUs (AMD EPYC, Intel Xeon)."]}